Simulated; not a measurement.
{"formula": "AlN", "space_group": "Fm-3m", "property": "point defect", "of": {"defect": "interstitial H"}, "method": {"name": "r²SCAN supercell at one k-point, searched from several starting structures in PBEsol, corrected for its size, and set against HSE06's band edges", "program": "VASP 6.6.1, with our DFT code for the band edges and the permittivity, and pydefect 0.10.1 for the correction", "known_error": "Hydrogen's levels were 0.07 eV from measured ones on average in eight semiconductors, though in wide gaps it came out deep where a shallow state is also seen; formation energies were 0.5 eV off for Schottky and Frenkel pairs, nearly all in halides, and a like calculation of neutral oxygen vacancies was 0.8 eV off."}, "notes": ["Charges from +1 to −1 were calculated, in a supercell of 78 atoms whose images lie 9.5 Å apart. There, at one mean-value k-point, away from Γ, VASP relaxed nine defect structures with PBEsol, and then, with r²SCAN, the best at each charge that the defect held. A relaxation stops, often at its first step in the second functional, once it is predicted to gain under 4 meV more in the first or 8 meV in the second, and that gain is counted. One that runs out of steps may have up to 50 meV left. The size correction (after Kumagai and Oba) uses a static permittivity of 17.9.", "Aligned by the mean electrostatic potential, HSE06's valence-band top lies 0.67 eV below r²SCAN's, and its conduction-band bottom 0.14 eV below r²SCAN's, whose gap is 5.53 eV with the supercell's settings. Unless it is said below, a deep level stays put while those edges move, so its depth changes by that edge's shift.", "H₂ is taken as no richer than at 1000 K and 1 bar, and all else is at 0 K.", "The remaining notes are on the crystal's structure and ground state.", "A real form can lie above another if it is made at high pressure or temperature. DFT can also misrank two forms, as r²SCAN puts rutile above anatase, and hcp Co above bcc.", "The gap in r²SCAN is typically 20 to 30% too narrow, by our tests."], "caution": "Some of these results are doubtful; see the notes after them.", "values": {"host_band_gap_eV": 6.06, "stable_charges": [1, -1], "transition_levels": [{"charges": "+1/-1", "above_valence_band_eV": 4.12, "below_conduction_band_eV": 1.93}], "formation_energy_with_fermi_level_at_valence_band_top_eV": {"+1": 1.02, "0": 5.8, "-1": 9.27}, "formation_energy_with_fermi_level_in_mid_gap_eV": 4.05, "growth_for_these_energies": {"favours_the_defect": "most", "chemical_potentials_from_elements_at_0_K_eV": {"H": -0.71}, "in_equilibrium_with": ["H₂ gas at 1000 K and 1 bar"]}}, "structure": {"cell": {"a": 4.038}, "sites": [["Al", "4a", 0, 0, 0], ["N", "4b", 0.5, 0.5, 0.5]], "relaxed_in": "r²SCAN", "starting_structure": "a calculated one from the Materials Project"}, "ground_state": {"method": "r²SCAN", "program": "our DFT code", "energy_above_hull_meV_per_atom": 169, "magnetic_order": "none"}, "notes_on_the_results": {"notes": ["The level (+1/−1) takes more than one electron at once (negative U), and there the charge 0 lies 0.65 eV higher.", "At a charge of +1, it has 1 N at 1.01 Å. At a charge of −1, it has 4 Al at 1.67 to 1.70 Å and 4 N at 1.94 Å.", "Only the nearest neighbours are listed, so longer bonds may be left out. HSE06 often makes so wide a gap too narrow, by a few tenths of an eV or, in the widest, by over 2 eV, so levels may lie further from one edge or both than is given, and one just inside the true gap may be missed. The edges' error also passes into the formation energies of charged states, and of those with a shallow or localised carrier.", "The remaining notes are on the crystal's structure and ground state.", "The crystal lies 169 meV per atom above another structure of this formula, a measured one (COD 9008860) in space group P6_3mc."]}, "run_times": {"this_property": ["Our DFT code, r²SCAN single point (2 atoms, 8×8×8 k-mesh): 4 s on 4 vCPUs (Intel Xeon).", "Our DFT code, HSE06 single point with band energies (2 atoms, 7×7×7 k-mesh, bands at 1 k-point): 4 s on 16 vCPUs (AMD EPYC).", "Our DFT code, r²SCAN single point with band energies (2 atoms, 10×10×10 k-mesh, bands at 4 k-points): 2 s on 4 vCPUs (AMD EPYC).", "Our DFT code, r²SCAN DFPT Γ-point phonons, permittivity and Born charges with their ground state (2 atoms, 8×8×8 k-mesh, further k-points of its own for the field's response): 5 s on 4 vCPUs (AMD EPYC).", "pydefect, finite-size charge corrections, 9 runs: 2 s each on 4 vCPUs (AMD EPYC), summing to 18 s.", "Its runs, timed or not, include those on the perfect crystal, and any on an element, but not those behind its hull of competing phases."]}}